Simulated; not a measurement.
{"title": "A matched pair for the selective deposition of HfO₂: Hf(NMe₂)₄, with SiMe₃(OMe) as the inhibitor, on W(110) and on Si₃N₄", "precursor": "Hf(NMe₂)₄ [tetrakis(dimethylamido)hafnium]", "inhibitor": "SiMe₃(OMe) [methoxytrimethylsilane]", "co-reactant": "H₂O [water]", "series": ["Selective deposition: Hf(NMe₂)₄ [tetrakis(dimethylamido)hafnium], after each inhibitor, on two surfaces. The first is bare W(110), and the second is amorphous Si₃N₄ with 4.3 NH₂ and 4.3 NH per nm²"], "method": "Plane-wave PAW DFT, on periodic slabs. Learned potentials quenched any glass and proposed the poses and paths, and r²SCAN+rVV10 refined the lowest, so it gives the structures, bond lengths and charges. The other functionals' energies are single points on those structures, with hybrids only where the slab has a gap. A lower pose or path may exist, and only a few sorts of first reaction were searched. On a layer those were up to three sorts at what is left of the surface, and one attack on the inhibitor.", "known_errors": "Such calculations failed our test of whether they predict a measured selectivity. A kinetic rule, which we fixed beforehand, turned their energies into a call of growth on one surface, on the other, or with no selectivity. It was right for 22 of 50 published cases (44%), where always saying “no selectivity” is right for 25. Of the 25 selective cases it got 6 and had 3 backwards, and it called 9 of the other 25 selective. Where all the functionals agreed it was right for 19 of 38. On 24 further cases it got 11, as does that same guess. This tests the slabs, the energies and that rule together, and says nothing of any one energy's accuracy. The simpler comparisons of rates that are given here weren't tested themselves, and neither they nor the methods' agreement should be read as a forecast of whether or where a film grows. Each surface is one small, ideal patch, which is taken to stay as it is. A rate is that of the most reactive site that was found, however scarce, so a face with few such sites can seem as reactive as one with many. Steps, grain boundaries, dirt, later reactions, the precursor's decomposition in the gas and the growth of nuclei are left out, so a ratio of first steps' rates isn't a film's selectivity. This method's transition states missed our check against measurements: r²SCAN+rVV10 put 18 of 19, mostly of small molecules on silicon and metals, lower against the gas than experiments do, and was off by 0.38 eV on average (76% of their mean size, or 3.7 decades in a rate at 250 °C), and rev-vdW-DF2 by 0.30 eV (59%). A second check judged r²SCAN+rVV10's mean errors by pass marks that we fixed beforehand. Its measurements are mostly of small molecules, and its desorptions mostly of weakly bound ones, near 200 K. The 55 free-energy barriers to desorption from metals were 22% off, mostly too high, which passes, but is no better than guessing one value for all (rev-vdW-DF2 was 30% off, mostly too low, and misses). Without Au and Ag r²SCAN+rVV10's error is 32%, which would miss. The 31 on bare oxides and graphite were 18% off, which passes (rev-vdW-DF2 was 29% off, and misses). The 20 prefactors of desorption were 1.5 decades off, mostly too high, which only just passes, but is no better than guessing one value for all. The 16 free-energy barriers to a first reaction on metals were 26% off, mostly too low, which misses (rev-vdW-DF2 was 26% off, mostly too low, and misses). The 14 free-energy barriers to a layer's decomposition on metals were 51% off, mostly too high, which misses, and is no better than guessing one value for all (rev-vdW-DF2 was 50% off, and misses). The worst was four times too high, in a perfect layer that left its fragments no free site, and 3 more layers gave no value. The 10 chances that a precursor reacts at a collision were 4.2 decades off, too high in 8, which misses, and is no better than guessing one value for all (rev-vdW-DF2 was 4.0 decades off, too high in 8, and misses). About half of those references are our estimates from the dose that saturates a face, whereas the calculation is for its best site. The 12 chances that H₂ or CH₄ reacts at a collision with a metal were 1.6 decades off, too high in 12, which passes (rev-vdW-DF2 was 1.0 decades off, too high in 10, and passes). The 43 full layers' densities were 27% off, which misses. On metals the outcome was right for 42 of 43 molecules that react on heating, and 18 of 27 that leave whole, which misses. Another 5 of its slowest cases hadn't ended. No rate was checked for a precursor of Mo, Ru or Hf, on a native oxide, or for any precursor on a layer. The Si₃N₄ slab isn't in its lowest form. The values here count from the slab as it was prepared, unless they say otherwise.", "definitions": "Energies are electronic ones, in eV, with no zero-point term. A binding energy, a top and a reaction energy count from the surface and the molecule apart, and are negative where they lie lower. A reaction's top is its highest saddle, or what stands in for one, and its products may lie higher still. Its barrier is that top above the whole molecule's bound state, as it's given. No barrier was searched between that state and the gas or a path's start, so the desorption barrier is taken as the binding's size. A reaction's values are those of the site where its path was followed, and its product may lie lower at another. A table of the fastest reaction's rates takes each method's own fastest at each temperature. But on a layer each reaction's way in from the gas was followed too, and gives the top where it's the harder step. A layer's loss counts from the intact layer, with any co-reactant apart. It's that of one of the better-held molecules, so a weaker one may go sooner, and the last ones later. A method that has no value for it is given r²SCAN+rVV10's in the fates. Those and the uptakes are a freshly dosed layer's, before any co-reactant. A star marks what is bound to the surface, and ·H a molecule or ligand that has taken up a hydrogen.", "rates": {"about": "Rates are by transition-state theory, from each named method's energies on r²SCAN+rVV10's structures, with a value for each temperature. The spread is the range of the methods' logarithms. rev-vdW-DF2 and optB88-vdW are close kin, so their agreement shows little. Gases are ideal, with their translation, rigid rotation, symmetry number and spin. Calculated vibrations are r²SCAN+rVV10's harmonic ones, of the whole molecule and of the surface's light atoms that it engages. A small imaginary one counts as real, and any under 50 cm⁻¹ is raised to that. Estimated vibrations come from a rule of ours, which turns a gas's rigid motions into soft vibrations and is fitted to calculated ones, so their prefactors are only typical ones. On 919 calculated states, most of them outside that fit, it misses the free energy's thermal part by 12% on average (about 13-fold in a rate at 280 °C), and by far more with bulky ligands, so it's shifted to match a like calculated state where there is one. For a bulky precursor that is bonded or reacting on an insulator's layer, that shift instead comes from fits of ours to how tightly its structure is held, made on about 4,000 calculated states. With each face left out in turn, they miss those states' thermal part by 5% on average (about threefold in a rate at 250 °C). They're less sure in the most crowded states, and at a top that is no saddle. On a conductor's layer the same fits are used, and are less sure, since they were made on insulators. They're corrected there by half of their mean miss on the clean face, for that precursor or else for others. Every site is taken to cover 0.2 nm², to match the calculated one, to ignore its neighbours and to trap each molecule that strikes it while it's empty. Desorption follows from that by detailed balance. “At once” marks a constant over kT/h, about 10¹³ s⁻¹, where this theory fails and no spread is given. A reaction's rate is how fast an unreacted site is converted for good, if that were its only reaction. A product can fall back until its by-product leaves, or until a further step uses it up, which is assumed to take a second. Only the time that a site spends unreacted is counted, so a rate can exceed that step's. A layer's group that leaves as a molecule counts as lost only once it's in the gas. An H atom that splits off an arriving molecule on a metal is assumed not to return. The rate includes the wait for a molecule, so it can't exceed the collisions, and methods that all reach that limit may still differ on the barrier. Tunnelling, other conformers and a weakly bound molecule's free gliding are left out, so the spread isn't the whole error. These are single steps on an ideal face, and not rates of growth.", "celsius": [150, 250, 350], "pressures_Pa": {"precursor": 10, "inhibitor": 100, "co-reactant": 100}}, "surfaces": {"W(110)": {"is": "bare W(110)", "work_function_eV": {"r²SCAN+rVV10": 4.99}}, "Si₃N₄": {"is": "amorphous Si₃N₄ with 4.3 NH₂ and 4.3 NH per nm²", "note": "This is one patch of 1.2 nm² of one glass, whose sites differ from each other and from other patches'. Its top has tetrahedra that share an edge, which may be unusually reactive.", "slab's_band_edges_from_the_vacuum_eV": {"r²SCAN+rVV10": {"highest_filled": -4.53, "lowest_empty": -0.76}, "HSE06-D3(BJ)": {"highest_filled": -5.15, "lowest_empty": -0.75}}}}, "precursor_on_the_clean_surfaces": {"W(110)": {"cell": "1.13 nm², 64 atoms before the gas, 3×3 k-points and 510 eV", "whole_molecule": {"held_by": "3 bonds between its Hf and the face's W and 3 bonds between its N and the face's W", "shortest_distances_Å": {"its Hf to the face's W": 2.97, "its N to the face's W": 2.3}, "its_most_stretched_bond": "Hf–N, by 7%", "bader_charge_of_the_bound_molecule_e": -0.37, "binding_energy_eV": {"r²SCAN+rVV10": -4.02, "rev-vdW-DF2": -3.41, "optB88-vdW": -3.36, "spread": "0.66 eV (16%)"}, "vibrations": "calculated", "desorption": {"log10_prefactor_per_second_at_250_C": 23.8, "log10_rate_constant_per_second": {"r²SCAN+rVV10": [-23.7, -14.6, -8.5], "rev-vdW-DF2": [-16.6, -8.8, -3.6], "optB88-vdW": [-15.9, -8.3, -3.2], "spread": [7.8, 6.3, 5.3]}}}, "fastest_reaction_by_r²SCAN+rVV10_at_250_C": {"equation": "Hf(NMe₂)₄ → C₈H₂₃HfN₄* + H*, by C–H scission", "sort": "scission of one of its C–H bonds", "lengths_at_its_top_Å": {"C–H, parting": 1.48}, "bader_charge_of_the_gas's_atoms_at_its_end_e": -1.24, "barrier_eV": {"r²SCAN+rVV10": 0.4, "rev-vdW-DF2": 0.37, "optB88-vdW": 0.44, "spread": "0.07 eV (18%)"}, "top_eV": {"r²SCAN+rVV10": -3.62, "rev-vdW-DF2": -3.04, "optB88-vdW": -2.92, "spread": "0.70 eV (19%)"}, "reaction_energy_eV": {"r²SCAN+rVV10": -4.89, "rev-vdW-DF2": -4.13, "optB88-vdW": -3.96, "spread": "0.93 eV (19%)"}, "vibrations": "calculated", "log10_prefactor_per_second_at_250_C": 13.2}, "log10_rate_of_the_fastest_reaction_per_site_per_second": {"r²SCAN+rVV10": [4.1, 4.1, 4.0], "rev-vdW-DF2": [4.1, 4.1, 4.0], "optB88-vdW": [4.1, 4.1, 4.0], "spread": [0.0, 0.0, 0.0]}, "other_reactions": [{"equation": "Hf(NMe₂)₄ → Hf(NMe₂)₃* + NMe₂*", "doubts": ["Some of these results are doubtful; see the notes after them."], "r²SCAN+rVV10": {"top_eV": -3.58, "reaction_energy_eV": -4.24}, "notes_on_the_results": {"doubts": ["At 250 °C its product mostly falls back.", "One of its bonds parts where no saddle was located, so its saddle is that of another stage."]}}]}, "Si₃N₄": {"cell": "1.16 nm², 105 atoms before the gas, 1×1 k-points and 510 eV", "doubts": ["Some of these results are doubtful; see the notes after them."], "whole_molecule": {"held_by": "1 bond between its N and the face's Si and 2 bonds between its Hf and the face's N", "shortest_distances_Å": {"its N to the face's Si": 1.94, "its Hf to the face's N": 2.43}, "its_most_stretched_bond": "Hf–N, by 20%", "bader_charge_of_the_bound_molecule_e": -0.08, "binding_energy_eV": {"r²SCAN+rVV10": -1.25, "rev-vdW-DF2": -0.98, "optB88-vdW": -1.29, "HSE06-D3(BJ)": -1.34, "ωB97M-V": -1.46, "spread": "0.48 eV (38%)"}, "vibrations": "calculated", "desorption": {"log10_prefactor_per_second_at_250_C": 23.6, "log10_rate_constant_per_second": {"r²SCAN+rVV10": [10.5, 13.0, "at once"], "rev-vdW-DF2": ["at once", "at once", "at once"], "optB88-vdW": [9.9, 12.6, "at once"], "HSE06-D3(BJ)": [9.3, 12.1, "at once"], "ωB97M-V": [7.9, 10.9, 13.0]}}}, "fastest_reaction_by_r²SCAN+rVV10_at_250_C": {"equation": "N–H* + Hf(NMe₂)₄ → N–Hf(NMe₂)₃* + HNMe₂", "doubts": ["Some of these results are doubtful; see the notes after them."], "sort": "exchange of its NMe₂ with the face's N–H", "lengths_at_its_top_Å": {"N–H, parting": 1.32, "H–N, forming": 1.27, "Hf–N, forming": 2.56}, "barrier_eV": {"r²SCAN+rVV10": 0.34, "rev-vdW-DF2": 0.35, "optB88-vdW": 0.35, "HSE06-D3(BJ)": 0.41, "ωB97M-V": 0.47, "spread": "0.13 eV (38%)"}, "top_eV": {"r²SCAN+rVV10": -0.91, "rev-vdW-DF2": -0.63, "optB88-vdW": -0.94, "HSE06-D3(BJ)": -0.93, "ωB97M-V": -0.99, "spread": "0.36 eV (40%)"}, "reaction_energy_with_the_by_product_in_the_gas_eV": {"r²SCAN+rVV10": -0.33, "rev-vdW-DF2": -0.21, "optB88-vdW": -0.4, "HSE06-D3(BJ)": -0.52, "ωB97M-V": -0.39, "spread": "0.31 eV (94%)"}, "the_same_with_the_product_settled_to_a_lower_form_which_the_rates_do_not_use_eV": {"r²SCAN+rVV10": -1.11, "rev-vdW-DF2": -0.92, "optB88-vdW": -1.14, "HSE06-D3(BJ)": -1.28, "ωB97M-V": -1.27, "spread": "0.36 eV (32%)"}, "desorption_barrier_of_the_by_product_eV": {"r²SCAN+rVV10": 0.65, "rev-vdW-DF2": 0.51, "optB88-vdW": 0.64, "HSE06-D3(BJ)": 0.53, "ωB97M-V": 0.73, "spread": "0.22 eV (34%)"}, "vibrations": "calculated", "log10_prefactor_per_second_at_250_C": 13.1, "notes_on_the_results": {"doubts": ["A neighbouring proton served, and at the path's end its group hasn't got the reacting group's own in return.", "On its path the molecule comes near its periodic image, so the values include that contact."]}}, "log10_rate_of_the_fastest_reaction_per_site_per_second": {"r²SCAN+rVV10": [3.3, 1.8, 0.5], "rev-vdW-DF2": [0.6, -0.8, -1.7], "optB88-vdW": [3.8, 2.1, 0.8], "HSE06-D3(BJ)": [3.8, 2.1, 0.7], "ωB97M-V": [3.9, 2.6, 1.1], "spread": [3.3, 3.4, 2.8]}, "other_reactions": [{"equation": "Hf(NMe₂)₄ → HfC₈H₂₄N₄*, with new covalent bonds, with further changes of bonds", "doubts": ["Some of these results are doubtful; see the notes after them."], "r²SCAN+rVV10": {"top_eV": 0.07, "reaction_energy_eV": -2.14}, "notes_on_the_results": {"doubts": ["Bonds other than its own changed too, and the energies include that.", "Its reaction energy is that of a lower form of the product, to which no way was calculated."]}}], "notes_on_the_results": {"doubts": ["The bound molecule has a bond far longer than in the gas (Hf–N, by 20%), so it's only loosely called whole."]}}}, "inhibitor_on_the_clean_surfaces": {"W(110)": {"cell": "1.13 nm², 64 atoms before the gas, 3×3 k-points and 540 eV", "whole_molecule": {"held_by": "1 bond between its O and the face's W", "shortest_distances_Å": {"its O to the face's W": 2.3}, "its_most_stretched_bond": "Si–O, by 4%", "bader_charge_of_the_bound_molecule_e": -0.08, "binding_energy_eV": {"r²SCAN+rVV10": -1.06, "rev-vdW-DF2": -0.83, "optB88-vdW": -0.88, "spread": "0.23 eV (22%)"}, "vibrations": "calculated", "desorption": {"log10_prefactor_per_second_at_250_C": 18.2, "log10_rate_constant_per_second": {"r²SCAN+rVV10": [6.3, 8.6, 10.1], "rev-vdW-DF2": [9.1, 10.9, 12.0], "optB88-vdW": [8.4, 10.3, 11.6], "spread": [2.8, 2.3, 1.9]}}}, "fastest_reaction_by_r²SCAN+rVV10_at_250_C": {"equation": "SiMe₃(OMe) → C₄H₁₁OSi* + H*, by C–H scission", "doubts": ["Some of these results are doubtful; see the notes after them."], "sort": "scission of one of its C–H bonds", "lengths_at_its_top_Å": {"C–H, parting": 1.42}, "bader_charge_of_the_gas's_atoms_at_its_end_e": -1.11, "barrier_eV": {"r²SCAN+rVV10": 0.33, "rev-vdW-DF2": 0.35, "optB88-vdW": 0.43, "spread": "0.10 eV (30%)"}, "top_eV": {"r²SCAN+rVV10": -0.73, "rev-vdW-DF2": -0.48, "optB88-vdW": -0.45, "spread": "0.28 eV (38%)"}, "reaction_energy_eV": {"r²SCAN+rVV10": -2.31, "rev-vdW-DF2": -1.88, "optB88-vdW": -1.78, "spread": "0.53 eV (23%)"}, "vibrations": "calculated", "log10_prefactor_per_second_at_250_C": 12.4, "notes_on_the_results": {"doubts": ["Its reaction energy is that of a lower form of the product, to which no way was calculated."]}}, "log10_rate_of_the_fastest_reaction_per_site_per_second": {"r²SCAN+rVV10": [5.4, 5.3, 5.2], "rev-vdW-DF2": [5.3, 4.6, 3.8], "optB88-vdW": [5.2, 4.3, 3.6], "spread": [0.2, 1.0, 1.6]}, "other_reactions": [{"equation": "SiMe₃(OMe) → SiMe₃* + OMe*", "doubts": ["Some of these results are doubtful; see the notes after them."], "r²SCAN+rVV10": {"top_eV": -0.7, "reaction_energy_eV": -2.23}, "notes_on_the_results": {"doubts": ["Its reaction energy is that of a lower form of the product, to which no way was calculated."]}}]}, "Si₃N₄": {"cell": "1.16 nm², 105 atoms before the gas, 1×1 k-points and 540 eV", "whole_molecule": {"held_by": "2 hydrogen bonds between its O and the face's H", "shortest_distances_Å": {"its O to the face's H": 1.98}, "bader_charge_of_the_bound_molecule_e": -0.01, "binding_energy_eV": {"r²SCAN+rVV10": -0.72, "rev-vdW-DF2": -0.63, "optB88-vdW": -0.84, "HSE06-D3(BJ)": -0.78, "ωB97M-V": -0.8, "spread": "0.21 eV (29%)"}, "vibrations": "calculated", "desorption": {"log10_prefactor_per_second_at_250_C": 17.4, "log10_rate_constant_per_second": {"r²SCAN+rVV10": [10.2, 11.6, 12.5], "rev-vdW-DF2": [11.2, 12.4, "at once"], "optB88-vdW": [8.8, 10.4, 11.5], "HSE06-D3(BJ)": [9.4, 11.0, 12.0], "ωB97M-V": [9.2, 10.8, 11.8], "spread": [2.4, 2.0, null]}}}, "fastest_reaction_by_r²SCAN+rVV10_at_250_C": {"equation": "N–H* + SiMe₃(OMe) → N–SiMe₃* + MeOH", "doubts": ["Some of these results are doubtful; see the notes after them."], "sort": "exchange of its OMe with the face's N–H", "lengths_at_its_top_Å": {"N–H, parting": 1.05, "Si–O, parting": 2.38, "H–O, forming": 1.62, "Si–N, forming": 1.86}, "barrier_eV": {"r²SCAN+rVV10": 1.42, "rev-vdW-DF2": 1.3, "optB88-vdW": 1.35, "HSE06-D3(BJ)": 1.34, "ωB97M-V": 1.52, "spread": "0.22 eV (15%)"}, "top_eV": {"r²SCAN+rVV10": 0.7, "rev-vdW-DF2": 0.66, "optB88-vdW": 0.52, "HSE06-D3(BJ)": 0.55, "ωB97M-V": 0.72, "spread": "0.20 eV (29%)"}, "reaction_energy_with_the_by_product_in_the_gas_eV": {"r²SCAN+rVV10": 0.21, "rev-vdW-DF2": 0.22, "optB88-vdW": 0.11, "HSE06-D3(BJ)": -0.02, "ωB97M-V": 0.1, "spread": "0.24 eV (114%)"}, "desorption_barrier_of_the_by_product_eV": {"r²SCAN+rVV10": 0.42, "rev-vdW-DF2": 0.36, "optB88-vdW": 0.43, "HSE06-D3(BJ)": 0.39, "ωB97M-V": 0.36, "spread": "0.07 eV (17%)"}, "vibrations": "calculated", "log10_prefactor_per_second_at_250_C": 10.3, "notes_on_the_results": {"doubts": ["A stretch of its way has no located saddle, and a higher one may lie there."]}}, "log10_rate_of_the_fastest_reaction_per_site_per_second": {"r²SCAN+rVV10": [-10.7, -9.1, -7.9], "rev-vdW-DF2": [-10.3, -8.7, -7.6], "optB88-vdW": [-8.6, -7.3, -6.4], "HSE06-D3(BJ)": [-9.0, -7.7, -6.7], "ωB97M-V": [-10.9, -9.2, -8.0], "spread": [2.3, 1.9, 1.6]}}}, "inhibitor_layers": {"W(110)": {"form": "a layer of SiC₄H₁₁O from SiMe₃(OMe), held by C–W and O–W bonds (SiMe₃(OMe) → SiC₄H₁₁O* + ½ H₂)", "molecules_in_the_cell": 4, "molecules_per_nm2": 2.7, "height_Å": 5.2, "bonds_to_the_face": {"C–W": {"for_each_molecule": 2.2, "mean_Å": 2.32}, "O–W": {"for_each_molecule": 1.0, "mean_Å": 2.27}, "Si–W": {"for_each_molecule": 0.5, "mean_Å": 2.73}}, "share_of_the_face_hidden_from_above": 0.95, "widest_opening_from_above_Å": 1.2, "widest_opening_with_one_missing_Å": 4.8, "energy_of_adding_the_first_eV": {"r²SCAN+rVV10": -1.34, "rev-vdW-DF2": -1.11}, "loss_by_heat": {"doubts": ["Some of these results are doubtful; see the notes after them."], "top_eV": {"r²SCAN+rVV10": 1.12, "rev-vdW-DF2": 1.06, "optB88-vdW": 1.11, "spread": "0.06 eV (5%)"}, "reaction_energy_eV": {"r²SCAN+rVV10": -1.74, "rev-vdW-DF2": -1.46, "optB88-vdW": -1.31, "spread": "0.43 eV (25%)"}, "vibrations": "calculated and estimated", "log10_rate_of_crossing_its_top_per_molecule_per_second": {"rev-vdW-DF2": [1.4, 3.6, 5.1], "optB88-vdW": [3.1]}, "notes_on_the_results": {"doubts": ["In C₄H₁₁OSi* → CH₃* + C₃H₈OSi* nothing was followed to the gas. Its products were reached by no joined path, and may still lie far above their lowest places. So the molecule may decompose nearly as fast as it crosses that top.", "Its reaction energy is that of a lower form of the product, to which no way was calculated.", "Of the layer's molecules, 1 broke further as it was packed. Only the others were tried, and the best held of those where the better-held half has none."]}}, "loss_by_H₂O": {"doubts": ["Some of these results are doubtful; see the notes after them."], "top_eV": {"r²SCAN+rVV10": 0.15, "rev-vdW-DF2": 0.24, "optB88-vdW": 0.21, "spread": "0.09 eV (60%)"}, "reaction_energy_with_the_by_product_in_the_gas_eV": {"r²SCAN+rVV10": -0.44, "rev-vdW-DF2": -0.49, "optB88-vdW": -0.42, "spread": "0.07 eV (16%)"}, "vibrations": "calculated", "log10_rate_per_molecule_per_second": {"r²SCAN+rVV10": [-0.8, -0.5, -0.3], "rev-vdW-DF2": [-1.8, -1.4, -1.1], "optB88-vdW": [-1.5, -1.1, -0.8], "spread": [1.0, 0.9, 0.8]}, "notes_on_the_results": {"doubts": ["The layer is crowded, in that its weakest molecule gains 0.6 eV less than a lone one in r²SCAN+rVV10. Any one molecule's loss can relieve that, so a fast loss may only thin the layer.", "Of the layer's molecules, 1 broke further as it was packed. Only the others were tried, and the best held of those where the better-held half has none."]}}}, "Si₃N₄": {"no_layer": "No layer was built, since by r²SCAN+rVV10 the whole molecule leaves within a second even at 100 °C, and no reaction that was found would leave a lasting product within an hour at 1 kPa and up to 400 °C."}}, "precursor_on_a_full_layer": {"W(110)": {"note": "These take the layer as given, though r²SCAN+rVV10 doesn't show it to stay at 150 or 250 or 350 °C.", "cell": "1.48 nm², with 152 atoms in the slab and its layer, 2×2 k-points and a cutoff of 540 eV", "whole_molecule": {"held_by": "no bond or hydrogen bond, going by distances", "shortest_distances_Å": {"its Hf to an inhibitor's H": 3.02}, "height_of_its_Hf_above_the_undisturbed_layer's_highest_heavy_atom_Å": 2.7, "bader_charge_of_the_bound_molecule_e": 0.0, "binding_energy_eV": {"r²SCAN+rVV10": -0.66, "rev-vdW-DF2": -0.51, "optB88-vdW": -0.8, "spread": "0.29 eV (44%)"}, "vibrations": "estimated", "desorption": {"log10_rate_constant_per_second": {"r²SCAN+rVV10": [12.5, "at once", "at once"], "rev-vdW-DF2": ["at once", "at once", "at once"], "optB88-vdW": [10.9, 12.5, "at once"]}}}, "fastest_reaction_by_r²SCAN+rVV10_at_250_C": {"equation": "Hf(NMe₂)₄ → C₈H₂₃HfN₄* + H*, by C–H scission", "doubts": ["Some of these results are doubtful; see the notes after them."], "sort": "scission of one of its C–H bonds", "lengths_at_its_top_Å": {"C–H, parting": 1.69}, "barrier_eV": {"r²SCAN+rVV10": 1.19, "rev-vdW-DF2": 1.41, "optB88-vdW": 1.44, "spread": "0.25 eV (21%)"}, "top_eV": {"r²SCAN+rVV10": 0.52, "rev-vdW-DF2": 0.9, "optB88-vdW": 0.64, "spread": "0.38 eV (73%)"}, "reaction_energy_eV": {"r²SCAN+rVV10": 0.1, "rev-vdW-DF2": 0.47, "optB88-vdW": 0.21, "spread": "0.37 eV (370%)"}, "vibrations": "estimated", "log10_prefactor_per_second_at_250_C": 10.2, "notes_on_the_results": {"doubts": ["By r²SCAN+rVV10 at 250 °C its H could return within a second, so its rate holds only if that H is carried off.", "Its saddle wasn't followed down to the reactants and the products."]}}, "log10_rate_of_the_fastest_reaction_per_site_per_second": {"r²SCAN+rVV10": [-10.0, -9.1, -8.4], "rev-vdW-DF2": [-14.4, -12.7, -11.4], "optB88-vdW": [-11.4, -10.2, -9.4], "spread": [4.4, 3.6, 3.0]}, "other_reactions": [{"equation": "Hf(NMe₂)₄ → Hf(NMe₂)₃* + NMe₂*", "doubts": ["Some of these results are doubtful; see the notes after them."], "r²SCAN+rVV10": {"top_eV": 1.25, "reaction_energy_eV": 0.18}, "notes_on_the_results": {"doubts": ["Its saddle wasn't followed down to the reactants and the products.", "The search took the layer to a lower form. Relaxed alone in r²SCAN+rVV10, it lies 0.06 eV lower for the reaction's top, and that energy counts from it. No barrier to the layer's change was calculated.", "The search moved inhibitors by up to 2.2 Å across the face, and the energies include that. No barrier to those moves was calculated, so the layer may block more than this shows."]}}, {"equation": "[C₄H₁₁OSi]* + Hf(NMe₂)₄ → NMe₂* + [C₄H₁₁OSi]Hf(NMe₂)₃*, where the inhibitor's group is in square brackets", "doubts": ["Some of these results are doubtful; see the notes after them."], "r²SCAN+rVV10": {"top_eV": 1.11, "reaction_energy_eV": 0.62}, "notes_on_the_results": {"doubts": ["At 250 °C its product mostly falls back.", "Its saddle wasn't followed down to the reactants and the products."]}}]}}, "precursor_on_a_layer_with_one_molecule_missing": {"W(110)": {"note": "These take the layer as given, though r²SCAN+rVV10 doesn't show it to stay at 150 or 250 or 350 °C.", "cell": "1.48 nm², with 135 atoms in the slab and its layer, 2×2 k-points and a cutoff of 540 eV", "doubts": ["Some of these results are doubtful; see the notes after them."], "not_searched": ["No further reaction was searched, since in the learned potential the precursor reacts freely with the face itself."], "whole_molecule": {"held_by": "no bond or hydrogen bond, going by distances", "shortest_distances_Å": {"its H to the face's W": 2.5}, "height_of_its_Hf_above_the_undisturbed_layer's_highest_heavy_atom_Å": 1.2, "bader_charge_of_the_bound_molecule_e": -0.06, "binding_energy_eV": {"r²SCAN+rVV10": -1.06, "rev-vdW-DF2": -0.9, "optB88-vdW": -1.25, "spread": "0.35 eV (33%)"}, "vibrations": "estimated", "desorption": {"log10_prefactor_per_second_at_250_C": 19.1, "log10_rate_constant_per_second": {"r²SCAN+rVV10": [7.8, 10.0, 11.4], "rev-vdW-DF2": [9.7, 11.5, 12.7], "optB88-vdW": [5.6, 8.2, 9.9], "spread": [4.1, 3.3, 2.8]}}}, "fastest_reaction_by_r²SCAN+rVV10_at_250_C": {"equation": "Hf(NMe₂)₄ → C₈H₂₃HfN₄* + H*, by C–H scission", "sort": "scission of one of its C–H bonds", "lengths_at_its_top_Å": {"C–H, parting": 1.37}, "barrier_eV": {"r²SCAN+rVV10": 0.53, "rev-vdW-DF2": 0.68, "optB88-vdW": 0.8, "spread": "0.27 eV (51%)"}, "top_eV": {"r²SCAN+rVV10": -0.53, "rev-vdW-DF2": -0.22, "optB88-vdW": -0.44, "spread": "0.31 eV (58%)"}, "reaction_energy_eV": {"r²SCAN+rVV10": -2.21, "rev-vdW-DF2": -1.64, "optB88-vdW": -1.81, "spread": "0.57 eV (26%)"}, "vibrations": "estimated", "log10_prefactor_per_second_at_250_C": 9.6, "notes_on_the_results": {"doubts": ["The search took the layer to a lower form. Relaxed alone in r²SCAN+rVV10, it lies 0.25 eV lower for the products on the surface, and that energy counts from it. No barrier to the layer's change was calculated."]}}, "log10_rate_of_the_fastest_reaction_per_site_per_second": {"r²SCAN+rVV10": [1.4, 0.0, -0.9], "rev-vdW-DF2": [-2.3, -3.0, -3.4], "optB88-vdW": [0.4, -0.8, -1.5], "spread": [3.7, 3.0, 2.5]}, "notes_on_the_results": {"doubts": ["The search took the layer to a lower form. Relaxed alone in r²SCAN+rVV10, it lies 0.05 eV lower for the bound precursor, and that energy counts from it. No barrier to the layer's change was calculated."]}}}, "comparison": {"about": "These are calculated steps on ideal slabs, and no forecast of whether or where a film grows, even where the methods agree. A rule that we built on such steps called 22 of 50 published cases of selective deposition rightly (44%), where always saying “no selectivity” gets 25. What follows comes from the same states as the rates above. The precursor's uptake is how often an empty site gains it for at least a second. Where the bound molecule stays that long, every collision is assumed to count, less any that a calculated saddle before that state turns back. Otherwise it's the collisions times the chance of its likeliest reaction that leaves its central atom there. It has a range where a product can fall back or carry that atom off, or where the whole molecule, if it ignored its neighbours, would fill most sites but leaves within a second, as the further step that uses that state up takes a second or no time. Where r²SCAN+rVV10 has a by-product leave within that second, its calculated exit is the further step, and gives no range. By our own criterion the inhibitor stays where a lone molecule takes the layer's form within 100 s at 100 Pa, and then can't return to the gas within a second. A form that loses an H to a metal, or an acidic one to a bare metallic nitride's N or a metal's adsorbed O (whose hop to the metal is assumed), stays instead unless it's over 0.2 eV uphill in free energy, with that H adsorbed or gone as H₂ at 0.1 Pa, and always where we lack the H's energy. The layer is then taken to be complete, unless heat removes one of its molecules, or takes one over the top of a scission on a metal (other than a β hydrogen's), within a second, which may only thin it, and the precursor then has no rate. Nor has it where a form that wouldn't last crosses such a top, or loses one of two fragments other than H, sooner than it returns to the gas. Otherwise, where no form stays the surface is taken to be clean, though a few molecules may still break there, and where only another form does, whose layer wasn't calculated, the precursor has no rate. A layer is full by our own cut-off on what a further molecule gains, and a missing molecule's site is as it was before the inhibitor came. Further bonds, cross-links and reactions of a molecule's leftover ligands are left out, and only a few sorts of loss were searched. A form that has given off a by-product is assumed not to return, though on a hydroxylated oxide it might, by taking a neighbouring OH's proton.", "the_inhibitor's_fate": {"W(110)": {"r²SCAN+rVV10": ["thins or decomposes", "thins or decomposes", "thins or decomposes"], "rev-vdW-DF2": ["thins or decomposes", "thins or decomposes", "thins or decomposes"], "optB88-vdW": ["thins or decomposes", "thins or decomposes", "thins or decomposes"]}, "Si₃N₄": {"r²SCAN+rVV10": ["reacts too slowly to stay", "reacts too slowly to stay", "reacts too slowly to stay"], "rev-vdW-DF2": ["reacts too slowly to stay", "reacts too slowly to stay", "reacts too slowly to stay"], "optB88-vdW": ["reacts too slowly to stay", "reacts too slowly to stay", "reacts too slowly to stay"], "HSE06-D3(BJ)": ["reacts too slowly to stay", "reacts too slowly to stay", "reacts too slowly to stay"], "ωB97M-V": ["reacts too slowly to stay", "reacts too slowly to stay", "reacts too slowly to stay"]}}, "log10_of_the_precursor's_uptake_on_W(110)_over_that_on_Si₃N₄": {"without the inhibitor": {"r²SCAN+rVV10": [0.8, 2.3, 3.5], "rev-vdW-DF2": [3.5, 4.9, 5.8], "optB88-vdW": [0.3, 1.9, 3.3], "spread": [3.2, 3.0, 2.5]}}, "at_250_C": {"without the inhibitor": "By r²SCAN+rVV10, on W(110) the precursor binds by 4.0 eV and stays, and is assumed to be taken up at every collision, which is an upper limit, as any barrier on its way in is left out. On Si₃N₄ the precursor is taken up by reacting (N–H* + Hf(NMe₂)₄ → N–Hf(NMe₂)₃* + HNMe₂), at about 10^2 s⁻¹. Its calculated uptake is at least tenfold faster on W(110) by all 3 methods. It's over 1 s⁻¹ on both by r²SCAN+rVV10 and optB88-vdW."}}, "run_times": {"about": "Measured hours of all the calculations that this pair draws on, most of which other records share. A card is a GPU.", "programs": ["dft", "dft", "PET-MAD-S 1.6.0", "simple-dftd3 1.7"], "r²SCAN+rVV10": {"core_hours": 1426.17}, "rev-vdW-DF2": {"core_hours": 171.42}, "optB88-vdW": {"core_hours": 159.53}, "HSE06-D3(BJ)": {"core_hours": 0.23, "card_hours": 0.08}, "ωB97M-V": {"core_hours": 0.62, "card_hours": 0.14}, "searches, and other runs": {"core_hours": 379.45, "card_hours": 0.2}}}